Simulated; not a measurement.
{"title": "A matched pair for the selective deposition of Ru: Ru(tmm)(CO)₃, with PhNMe₂ as the inhibitor, on TiN(100) and on SiO₂", "precursor": "Ru(tmm)(CO)₃ [tricarbonyl(trimethylenemethane)ruthenium]", "inhibitor": "PhNMe₂ [N,N-dimethylaniline]", "co-reactant": "H₂ [hydrogen]", "series": ["Selective deposition: each precursor, after PhNMe₂ [N,N-dimethylaniline], on two surfaces. The first is bare TiN(100), and the second is amorphous SiO₂ with 4.1 OH per nm²", "Selective deposition: Ru(tmm)(CO)₃ [tricarbonyl(trimethylenemethane)ruthenium], after each inhibitor, on two surfaces. The first is bare TiN(100), and the second is amorphous SiO₂ with 4.1 OH per nm²"], "method": "Plane-wave PAW DFT, on periodic slabs. Learned potentials quenched any glass and proposed the poses and paths, and r²SCAN+rVV10 refined the lowest, so it gives the structures, bond lengths and charges. The other functionals' energies are single points on those structures, with hybrids only where the slab has a gap. A lower pose or path may exist, and only a few sorts of first reaction were searched. On a layer those were up to three sorts at what is left of the surface, and one attack on the inhibitor.", "known_errors": "Such calculations failed our test of whether they predict a measured selectivity. A kinetic rule, which we fixed beforehand, turned their energies into a call of growth on one surface, on the other, or with no selectivity. It was right for 22 of 50 published cases (44%), where always saying “no selectivity” is right for 25. Of the 25 selective cases it got 6 and had 3 backwards, and it called 9 of the other 25 selective. Where all the functionals agreed it was right for 19 of 38. On 24 further cases it got 11, as does that same guess. This tests the slabs, the energies and that rule together, and says nothing of any one energy's accuracy. The simpler comparisons of rates that are given here weren't tested themselves, and neither they nor the methods' agreement should be read as a forecast of whether or where a film grows. Each surface is one small, ideal patch, which is taken to stay as it is. A rate is that of the most reactive site that was found, however scarce, so a face with few such sites can seem as reactive as one with many. Steps, grain boundaries, dirt, later reactions, the precursor's decomposition in the gas and the growth of nuclei are left out, so a ratio of first steps' rates isn't a film's selectivity. This method's transition states missed our check against measurements: r²SCAN+rVV10 put 18 of 19, mostly of small molecules on silicon and metals, lower against the gas than experiments do, and was off by 0.38 eV on average (76% of their mean size, or 3.7 decades in a rate at 250 °C), and rev-vdW-DF2 by 0.30 eV (59%). A second check judged r²SCAN+rVV10's mean errors by pass marks that we fixed beforehand. Its measurements are mostly of small molecules, and its desorptions mostly of weakly bound ones, near 200 K. The 55 free-energy barriers to desorption from metals were 22% off, mostly too high, which passes, but is no better than guessing one value for all (rev-vdW-DF2 was 30% off, mostly too low, and misses). Without Au and Ag r²SCAN+rVV10's error is 32%, which would miss. The 31 on bare oxides and graphite were 18% off, which passes (rev-vdW-DF2 was 29% off, and misses). The 20 prefactors of desorption were 1.5 decades off, mostly too high, which only just passes, but is no better than guessing one value for all. The 16 free-energy barriers to a first reaction on metals were 26% off, mostly too low, which misses (rev-vdW-DF2 was 26% off, mostly too low, and misses). The 14 free-energy barriers to a layer's decomposition on metals were 51% off, mostly too high, which misses, and is no better than guessing one value for all (rev-vdW-DF2 was 50% off, and misses). The worst was four times too high, in a perfect layer that left its fragments no free site, and 3 more layers gave no value. The 10 chances that a precursor reacts at a collision were 4.2 decades off, too high in 8, which misses, and is no better than guessing one value for all (rev-vdW-DF2 was 4.0 decades off, too high in 8, and misses). About half of those references are our estimates from the dose that saturates a face, whereas the calculation is for its best site. The 12 chances that H₂ or CH₄ reacts at a collision with a metal were 1.6 decades off, too high in 12, which passes (rev-vdW-DF2 was 1.0 decades off, too high in 10, and passes). The 43 full layers' densities were 27% off, which misses. On metals the outcome was right for 42 of 43 molecules that react on heating, and 18 of 27 that leave whole, which misses. Another 5 of its slowest cases hadn't ended. No rate was checked for a precursor of Mo, Ru or Hf, on a native oxide, or for any precursor on a layer. The SiO₂ slab isn't in its lowest form. The values here count from the slab as it was prepared, unless they say otherwise.", "definitions": "Energies are electronic ones, in eV, with no zero-point term. A binding energy, a top and a reaction energy count from the surface and the molecule apart, and are negative where they lie lower. A reaction's top is its highest saddle, or what stands in for one, and its products may lie higher still. Its barrier is that top above the whole molecule's bound state, as it's given. No barrier was searched between that state and the gas or a path's start, so the desorption barrier is taken as the binding's size. A reaction's values are those of the site where its path was followed, and its product may lie lower at another. A table of the fastest reaction's rates takes each method's own fastest at each temperature. But on a layer each reaction's way in from the gas was followed too, and gives the top where it's the harder step. A layer's loss counts from the intact layer, with any co-reactant apart. It's that of one of the better-held molecules, so a weaker one may go sooner, and the last ones later. A method that has no value for it is given r²SCAN+rVV10's in the fates. Those and the uptakes are a freshly dosed layer's, before any co-reactant. A star marks what is bound to the surface, and ·H a molecule or ligand that has taken up a hydrogen.", "rates": {"about": "Rates are by transition-state theory, from each named method's energies on r²SCAN+rVV10's structures, with a value for each temperature. The spread is the range of the methods' logarithms. rev-vdW-DF2 and optB88-vdW are close kin, so their agreement shows little. Gases are ideal, with their translation, rigid rotation, symmetry number and spin. Calculated vibrations are r²SCAN+rVV10's harmonic ones, of the whole molecule and of the surface's light atoms that it engages. A small imaginary one counts as real, and any under 50 cm⁻¹ is raised to that. Estimated vibrations come from a rule of ours, which turns a gas's rigid motions into soft vibrations and is fitted to calculated ones, so their prefactors are only typical ones. On 919 calculated states, most of them outside that fit, it misses the free energy's thermal part by 12% on average (about 13-fold in a rate at 280 °C), and by far more with bulky ligands, so it's shifted to match a like calculated state where there is one. For a bulky precursor that is bonded or reacting on an insulator's layer, that shift instead comes from fits of ours to how tightly its structure is held, made on about 4,000 calculated states. With each face left out in turn, they miss those states' thermal part by 5% on average (about threefold in a rate at 250 °C). They're less sure in the most crowded states, and at a top that is no saddle. On a conductor's layer the same fits are used, and are less sure, since they were made on insulators. They're corrected there by half of their mean miss on the clean face, for that precursor or else for others. Every site is taken to cover 0.2 nm², to match the calculated one, to ignore its neighbours and to trap each molecule that strikes it while it's empty. Desorption follows from that by detailed balance. “At once” marks a constant over kT/h, about 10¹³ s⁻¹, where this theory fails and no spread is given. A reaction's rate is how fast an unreacted site is converted for good, if that were its only reaction. A product can fall back until its by-product leaves, or until a further step uses it up, which is assumed to take a second. Only the time that a site spends unreacted is counted, so a rate can exceed that step's. A layer's group that leaves as a molecule counts as lost only once it's in the gas. An H atom that splits off an arriving molecule on a metal is assumed not to return. The rate includes the wait for a molecule, so it can't exceed the collisions, and methods that all reach that limit may still differ on the barrier. Tunnelling, other conformers and a weakly bound molecule's free gliding are left out, so the spread isn't the whole error. These are single steps on an ideal face, and not rates of growth.", "celsius": [150, 250, 350], "pressures_Pa": {"precursor": 10, "inhibitor": 100, "co-reactant": 100}}, "surfaces": {"TiN(100)": {"is": "bare TiN(100)", "work_function_eV": {"r²SCAN+rVV10": 2.79}}, "SiO₂": {"is": "amorphous SiO₂ with 4.1 OH per nm²", "note": "This is one patch of 1.5 nm² of one glass, whose sites differ from each other and from other patches'. It has strained small rings, and hollows about 5 Å deep.", "its_form_here": "These are the values of another form of the surface, 0.02 eV below the prepared one in r²SCAN+rVV10, to which it relaxed once a molecule was taken off.", "slab's_band_edges_from_the_vacuum_eV": {"r²SCAN+rVV10": {"highest_filled": -7.92, "lowest_empty": -1.73}, "HSE06-D3(BJ)": {"highest_filled": -8.86, "lowest_empty": -1.55}}}}, "precursor_on_the_clean_surfaces": {"TiN(100)": {"cell": "1.16 nm², 104 atoms before the gas, 3×3 k-points and 540 eV", "whole_molecule": {"shortest_distances_Å": {"its C to the face's Ti": 2.13, "its O to the face's Ti": 2.13}, "its_most_stretched_bond": "C–O, by 8%", "bader_charge_of_the_bound_molecule_e": -1.15, "binding_energy_eV": {"r²SCAN+rVV10": -1.53, "rev-vdW-DF2": -1.04, "optB88-vdW": -1.26, "spread": "0.49 eV (32%)"}, "vibrations": "calculated", "desorption": {"log10_prefactor_per_second_at_250_C": 19.3, "log10_rate_constant_per_second": {"r²SCAN+rVV10": [1.7, 5.1, 7.4], "rev-vdW-DF2": [7.6, 9.9, 11.4], "optB88-vdW": [5.0, 7.8, 9.6], "spread": [5.9, 4.8, 4.0]}}}, "fastest_reaction_by_r²SCAN+rVV10_at_250_C": {"equation": "Ru(tmm)(CO)₃ → Ru(tmm)(CO)₂* + CO*", "doubts": ["Some of these results are doubtful; see the notes after them."], "sort": "scission of its Ru–CO bond", "lengths_at_its_top_Å": {"Ru–C, parting": 2.74}, "bader_charge_of_the_gas's_atoms_at_its_end_e": -1.15, "barrier_eV": {"r²SCAN+rVV10": 0.76, "rev-vdW-DF2": 0.74, "optB88-vdW": 0.69, "spread": "0.07 eV (9%)"}, "top_eV": {"r²SCAN+rVV10": -0.77, "rev-vdW-DF2": -0.3, "optB88-vdW": -0.57, "spread": "0.47 eV (61%)"}, "reaction_energy_eV": {"r²SCAN+rVV10": -1.75, "rev-vdW-DF2": -1.32, "optB88-vdW": -1.57, "spread": "0.43 eV (25%)"}, "vibrations": "calculated", "log10_prefactor_per_second_at_250_C": 13.1, "notes_on_the_results": {"doubts": ["By r²SCAN+rVV10 at 250 °C its product mostly falls back, so its rate rests on the assumed further step, and would be higher if that is quicker, as when its parts move apart on the metal or one of them desorbs.", "Its reaction energy is that of a lower form of the product, to which no way was calculated."]}}, "other_reactions": [{"equation": "Ru(tmm)(CO)₃ → RuC₇H₆O₃*, with new covalent bonds", "r²SCAN+rVV10": {"top_eV": -0.92, "reaction_energy_eV": -1.32}, "notes_on_the_results": {"doubts": ["At 250 °C its product mostly falls back."]}}, {"equation": "Ru(tmm)(CO)₃ → C₇H₅O₃Ru* + H*, by C–H scission, with the H going to the face's N", "r²SCAN+rVV10": {"top_eV": 0.39, "reaction_energy_eV": 0.11}, "notes_on_the_results": {"doubts": ["At 250 °C its product mostly falls back."]}}]}, "SiO₂": {"cell": "1.45 nm², 101 atoms before the gas, 1×1 k-points and 540 eV", "whole_molecule": {"shortest_distances_Å": {"its O to the face's H": 2.04}, "bader_charge_of_the_bound_molecule_e": 0.04, "binding_energy_eV": {"r²SCAN+rVV10": -0.86, "rev-vdW-DF2": -0.73, "optB88-vdW": -1.06, "HSE06-D3(BJ)": -0.93, "ωB97M-V": -0.89, "spread": "0.33 eV (38%)"}, "vibrations": "calculated", "desorption": {"log10_prefactor_per_second_at_250_C": 17.6, "log10_rate_constant_per_second": {"r²SCAN+rVV10": [8.8, 10.5, 11.6], "rev-vdW-DF2": [10.3, 11.7, 12.7], "optB88-vdW": [6.3, 8.5, 9.9], "HSE06-D3(BJ)": [7.9, 9.8, 11.0], "ωB97M-V": [8.4, 10.2, 11.4], "spread": [4.0, 3.2, 2.8]}}}, "fastest_reaction_by_r²SCAN+rVV10_at_250_C": {"equation": "O–H* + Ru(tmm)(CO)₃ → O–Ru(CO)₃(tmm·H)*", "doubts": ["Some of these results are doubtful; see the notes after them."], "sort": "addition of the face's O–H to its tmm ligand and its Ru", "lengths_at_its_top_Å": {"O–H, parting": 1.51, "H–C, forming": 1.3, "Ru–O, forming": 3.41}, "bader_charge_of_the_gas's_atoms_at_its_end_e": 0.73, "barrier_eV": {"r²SCAN+rVV10": 1.03, "rev-vdW-DF2": 0.96, "optB88-vdW": 0.96, "HSE06-D3(BJ)": 1.05, "ωB97M-V": 1.02, "spread": "0.09 eV (9%)"}, "top_eV": {"r²SCAN+rVV10": 0.17, "rev-vdW-DF2": 0.24, "optB88-vdW": -0.1, "HSE06-D3(BJ)": 0.12, "ωB97M-V": 0.13, "spread": "0.34 eV (200%)"}, "reaction_energy_eV": {"r²SCAN+rVV10": -1.23, "rev-vdW-DF2": -1.05, "optB88-vdW": -1.39, "HSE06-D3(BJ)": -1.19, "ωB97M-V": -1.33, "spread": "0.34 eV (28%)"}, "vibrations": "calculated", "log10_prefactor_per_second_at_250_C": 12.0, "notes_on_the_results": {"doubts": ["By r²SCAN+rVV10 at 250 °C its product mostly falls back, so its rate rests on the assumed further step, and would be higher if that is quicker.", "Its reaction energy is that of a lower form of the product, to which no way was calculated."]}}, "other_reactions": [{"equation": "Ru(tmm)(CO)₃ → Ru(tmm)(CO)₂* + CO", "doubts": ["Some of these results are doubtful; see the notes after them."], "r²SCAN+rVV10": {"top_eV": 1.03, "reaction_energy_with_the_by_product_in_the_gas_eV": 0.93}, "notes_on_the_results": {"doubts": ["Its saddle is very loose, or another motion's."]}}]}}, "inhibitor_on_the_clean_surfaces": {"TiN(100)": {"cell": "1.16 nm², 104 atoms before the gas, 3×3 k-points and 510 eV", "whole_molecule": {"shortest_distances_Å": {"its N to the face's Ti": 2.59}, "bader_charge_of_the_bound_molecule_e": -0.09, "binding_energy_eV": {"r²SCAN+rVV10": -1.44, "rev-vdW-DF2": -1.21, "optB88-vdW": -1.41, "spread": "0.23 eV (16%)"}, "vibrations": "calculated", "desorption": {"log10_prefactor_per_second_at_250_C": 18.6, "log10_rate_constant_per_second": {"r²SCAN+rVV10": [2.5, 5.6, 7.7], "rev-vdW-DF2": [5.4, 7.9, 9.6], "optB88-vdW": [2.9, 6.0, 8.0], "spread": [2.9, 2.3, 1.9]}}}, "fastest_reaction_by_r²SCAN+rVV10_at_250_C": {"equation": "PhNMe₂ → C₈H₁₀N* + H*, by C–H scission, on the face's metal atoms", "doubts": ["Some of these results are doubtful; see the notes after them."], "sort": "scission of one of its C–H bonds on the face's metal atoms", "lengths_at_its_top_Å": {"C–H, parting": 1.64}, "bader_charge_of_the_gas's_atoms_at_its_end_e": -1.14, "barrier_eV": {"r²SCAN+rVV10": 1.63, "rev-vdW-DF2": 1.7, "optB88-vdW": 1.69, "spread": "0.07 eV (4%)"}, "top_eV": {"r²SCAN+rVV10": 0.19, "rev-vdW-DF2": 0.5, "optB88-vdW": 0.28, "spread": "0.31 eV (163%)"}, "reaction_energy_eV": {"r²SCAN+rVV10": -0.55, "rev-vdW-DF2": -0.12, "optB88-vdW": -0.41, "spread": "0.43 eV (78%)"}, "vibrations": "calculated", "log10_prefactor_per_second_at_250_C": 12.6, "notes_on_the_results": {"doubts": ["By r²SCAN+rVV10 at 250 °C its H could return within a second, so its rate holds only if that H is carried off.", "Its reaction energy is that of a lower form of the product, to which no way was calculated."]}}, "log10_rate_of_the_fastest_reaction_per_site_per_second": {"r²SCAN+rVV10": [-2.0, -1.7], "rev-vdW-DF2": [-6.1, -4.2], "optB88-vdW": [-5.5, -2.8, -2.4]}, "other_reactions": [{"equation": "PhNMe₂ → C₈H₁₀N* + H*, by C–H scission, with the H going to the face's N", "r²SCAN+rVV10": {"top_eV": 0.02, "reaction_energy_eV": -0.26}, "notes_on_the_results": {"doubts": ["At 250 °C its product mostly falls back."]}}]}}, "inhibitor_layers": {"TiN(100)": {"form": "a layer of C₈H₁₀N from PhNMe₂, held by C–Ti and N–Ti bonds (PhNMe₂ → C₈H₁₀N* + ½ H₂)", "doubts": ["Some of these results are doubtful; see the notes after them."], "molecules_in_the_cell": 4, "molecules_per_nm2": 2.2, "height_Å": 5.7, "bonds_to_the_face": {"N–Ti": {"for_each_molecule": 1.0, "mean_Å": 2.4}, "C–Ti": {"for_each_molecule": 1.0, "mean_Å": 2.22}}, "share_of_the_face_hidden_from_above": 0.9, "widest_opening_from_above_Å": 1.2, "widest_opening_with_one_missing_Å": 6.1, "energy_of_adding_the_first_eV": {"r²SCAN+rVV10": -0.61, "rev-vdW-DF2": -0.33, "optB88-vdW": -0.55, "spread": "0.28 eV (46%)"}, "loss_by_H₂": {"equation": "C₈H₁₀N* + H₂ → PhNMe₂ + H*", "top_eV": {"r²SCAN+rVV10": 0.6, "rev-vdW-DF2": 0.63, "optB88-vdW": 0.68, "spread": "0.08 eV (13%)"}, "reaction_energy_with_the_by_product_in_the_gas_eV": {"r²SCAN+rVV10": 1.27, "rev-vdW-DF2": 1.13, "optB88-vdW": 1.41, "spread": "0.28 eV (22%)"}, "vibrations": "calculated", "log10_rate_per_molecule_per_second": {"r²SCAN+rVV10": [-5.7, -3.0, -1.8], "rev-vdW-DF2": [-4.7, -3.1, -2.1], "optB88-vdW": [-7.4, -4.2, -2.5], "spread": [2.7, 1.2, 0.7]}}, "notes_on_the_results": {"doubts": ["The program warned of the cell with 1 molecule (density in vacuum).", "The program warned of the cell with 2 molecules (density in vacuum).", "The program warned of the cell with 3 molecules (density in vacuum).", "The program warned of the cell with 4 molecules (density in vacuum).", "The program warned of the cell with 5 molecules (density in vacuum).", "The program warned of the layer with a hole (density in vacuum)."]}}, "SiO₂": {"no_layer": "No layer was built, since by r²SCAN+rVV10 the whole molecule leaves within a second even at 100 °C, and no reaction that was found would leave a lasting product within an hour at 1 kPa and up to 400 °C."}}, "precursor_on_a_full_layer": {"TiN(100)": {"note": "These take the layer as given, though r²SCAN+rVV10 doesn't show it to stay at 150 or 250 °C.", "cell": "1.78 nm², with 236 atoms in the slab and its layer, 2×2 k-points and a cutoff of 540 eV", "not_searched": ["No attack on the inhibitor was searched, since none of the usual sorts suits it and this precursor.", "The clean face's reaction Ru(tmm)(CO)₃ → C₇H₅O₃Ru* + H*, by C–H scission, with the H going to the face's N wasn't searched here.", "The clean face's reaction Ru(tmm)(CO)₃ → RuC₇H₆O₃*, with new covalent bonds wasn't searched here."], "whole_molecule": {"shortest_distances_Å": {"its H to an inhibitor's H": 2.21}, "height_of_its_Ru_above_the_undisturbed_layer's_highest_heavy_atom_Å": 2.5, "bader_charge_of_the_bound_molecule_e": -0.02, "binding_energy_eV": {"r²SCAN+rVV10": -0.59, "rev-vdW-DF2": -0.49, "optB88-vdW": -0.69, "spread": "0.20 eV (34%)"}, "vibrations": "estimated", "desorption": {"log10_prefactor_per_second_at_250_C": 17.6, "log10_rate_constant_per_second": {"r²SCAN+rVV10": [11.8, 12.9, "at once"], "rev-vdW-DF2": ["at once", "at once", "at once"], "optB88-vdW": [10.7, 12.0, 12.9]}}}, "fastest_reaction_by_r²SCAN+rVV10_at_250_C": {"equation": "Ru(tmm)(CO)₃ → Ru(tmm)(CO)₂* + CO*", "doubts": ["Some of these results are doubtful; see the notes after them."], "sort": "scission of its Ru–CO bond", "lengths_at_its_top_Å": {"Ru–C, parting": 2.86}, "barrier_eV": {"r²SCAN+rVV10": 1.98, "rev-vdW-DF2": 2.16, "optB88-vdW": 1.96, "spread": "0.20 eV (10%)"}, "top_eV": {"r²SCAN+rVV10": 1.38, "rev-vdW-DF2": 1.67, "optB88-vdW": 1.27, "spread": "0.40 eV (29%)"}, "reaction_energy_eV": {"r²SCAN+rVV10": 0.76, "rev-vdW-DF2": 0.84, "optB88-vdW": 0.58, "spread": "0.26 eV (34%)"}, "vibrations": "estimated", "log10_prefactor_per_second_at_250_C": 11.7, "notes_on_the_results": {"doubts": ["By r²SCAN+rVV10 at 250 °C its product mostly falls back, so its rate rests on the assumed further step, and would be higher if that is quicker."]}}}}, "precursor_on_a_layer_with_one_molecule_missing": {"TiN(100)": {"note": "These take the layer as given, though r²SCAN+rVV10 doesn't show it to stay at 150 or 250 °C.", "cell": "1.78 nm², with 217 atoms in the slab and its layer, 2×2 k-points and a cutoff of 540 eV", "not_searched": ["No attack on the inhibitor was searched, since none of the usual sorts suits it and this precursor.", "The clean face's reaction Ru(tmm)(CO)₃ → C₇H₅O₃Ru* + H*, by C–H scission, with the H going to the face's N wasn't searched here.", "The clean face's reaction Ru(tmm)(CO)₃ → RuC₇H₆O₃*, with new covalent bonds wasn't searched here."], "whole_molecule": {"shortest_distances_Å": {"its O to the face's Ti": 2.4}, "height_of_its_Ru_above_the_undisturbed_layer's_highest_heavy_atom_Å": -0.6, "bader_charge_of_the_bound_molecule_e": -0.11, "binding_energy_eV": {"r²SCAN+rVV10": -1.05, "rev-vdW-DF2": -0.8, "optB88-vdW": -1.13, "spread": "0.33 eV (31%)"}, "vibrations": "estimated", "desorption": {"log10_prefactor_per_second_at_250_C": 17.7, "log10_rate_constant_per_second": {"r²SCAN+rVV10": [6.1, 8.3, 9.8], "rev-vdW-DF2": [9.0, 10.7, 11.8], "optB88-vdW": [5.2, 7.6, 9.2], "spread": [3.8, 3.1, 2.6]}}}, "fastest_reaction_by_r²SCAN+rVV10_at_250_C": {"equation": "Ru(tmm)(CO)₃ → Ru(tmm)(CO)₂* + CO*", "doubts": ["Some of these results are doubtful; see the notes after them."], "sort": "scission of its Ru–CO bond", "lengths_at_its_top_Å": {"Ru–C, parting": 2.6}, "barrier_eV": {"r²SCAN+rVV10": 0.34, "rev-vdW-DF2": 0.45, "optB88-vdW": 0.38, "spread": "0.11 eV (32%)"}, "top_eV": {"r²SCAN+rVV10": -0.71, "rev-vdW-DF2": -0.36, "optB88-vdW": -0.75, "spread": "0.39 eV (55%)"}, "reaction_energy_eV": {"r²SCAN+rVV10": -1.05, "rev-vdW-DF2": -0.47, "optB88-vdW": -0.9, "spread": "0.58 eV (55%)"}, "vibrations": "estimated", "log10_prefactor_per_second_at_250_C": 11.9, "notes_on_the_results": {"doubts": ["By r²SCAN+rVV10 at 250 °C its product mostly falls back, so its rate rests on the assumed further step, and would be higher if that is quicker, as when its parts move apart on the metal or one of them desorbs."]}}}}, "comparison": {"about": "These are calculated steps on ideal slabs, and no forecast of whether or where a film grows, even where the methods agree. A rule that we built on such steps called 22 of 50 published cases of selective deposition rightly (44%), where always saying “no selectivity” gets 25. What follows comes from the same states as the rates above. The precursor's uptake is how often an empty site gains it for at least a second. Where the bound molecule stays that long, every collision is assumed to count, less any that a calculated saddle before that state turns back. Otherwise it's the collisions times the chance of its likeliest reaction that leaves its central atom there. It has a range where a product can fall back or carry that atom off, or where the whole molecule, if it ignored its neighbours, would fill most sites but leaves within a second, as the further step that uses that state up takes a second or no time. Where r²SCAN+rVV10 has a by-product leave within that second, its calculated exit is the further step, and gives no range. By our own criterion the inhibitor stays where a lone molecule takes the layer's form within 100 s at 100 Pa, and then can't return to the gas within a second. A form that loses an H to a metal, or an acidic one to a bare metallic nitride's N or a metal's adsorbed O (whose hop to the metal is assumed), stays instead unless it's over 0.2 eV uphill in free energy, with that H adsorbed or gone as H₂ at 0.1 Pa, and always where we lack the H's energy. The layer is then taken to be complete, unless heat removes one of its molecules, or takes one over the top of a scission on a metal (other than a β hydrogen's), within a second, which may only thin it, and the precursor then has no rate. Nor has it where a form that wouldn't last crosses such a top, or loses one of two fragments other than H, sooner than it returns to the gas. Otherwise, where no form stays the surface is taken to be clean, though a few molecules may still break there, and where only another form does, whose layer wasn't calculated, the precursor has no rate. A layer is full by our own cut-off on what a further molecule gains, and a missing molecule's site is as it was before the inhibitor came. Further bonds, cross-links and reactions of a molecule's leftover ligands are left out, and only a few sorts of loss were searched. A form that has given off a by-product is assumed not to return, though on a hydroxylated oxide it might, by taking a neighbouring OH's proton.", "the_inhibitor's_fate": {"TiN(100)": {"note": "These leave out its decomposition, which has no calculated rate.", "r²SCAN+rVV10": ["reacts too slowly to stay", "reacts too slowly to stay", "stays unless it decomposes"], "rev-vdW-DF2": ["reacts too slowly to stay", "doesn't stay", "doesn't stay"], "optB88-vdW": ["reacts too slowly to stay", "reacts too slowly to stay", "reacts too slowly to stay"]}, "SiO₂": {"r²SCAN+rVV10": ["doesn't stay", "doesn't stay", "doesn't stay"], "rev-vdW-DF2": ["doesn't stay", "doesn't stay", "doesn't stay"], "optB88-vdW": ["doesn't stay", "doesn't stay", "doesn't stay"], "HSE06-D3(BJ)": ["doesn't stay", "doesn't stay", "doesn't stay"], "ωB97M-V": ["doesn't stay", "doesn't stay", "doesn't stay"]}}, "log10_of_the_precursor's_uptake_on_TiN(100)_over_that_on_SiO₂": {"without the inhibitor": {"r²SCAN+rVV10": [7.6, "6.8 to 8.0", "3.2 to 9.5"], "rev-vdW-DF2": ["5.3 to 7.1", "2.6 to 7.3", "0.3 to 8.0"], "optB88-vdW": [4.2, "1.8 to 5.7", "-0.4 to 6.8"], "spread": [3.4, 5.0, 3.6]}}, "at_250_C": {"the inhibitor": "By r²SCAN+rVV10, on TiN(100) the inhibitor reacts too slowly to stay, and on SiO₂ it doesn't stay. On TiN(100) the inhibitor would react in about 10^2.0 s, so a longer dose or a slightly lower barrier would leave some of it.", "without the inhibitor": "By r²SCAN+rVV10, on TiN(100) the precursor is taken up by reacting (Ru(tmm)(CO)₃ → Ru(tmm)(CO)₂* + CO*), at about 10^3 s⁻¹, or at about 10^4 s⁻¹ if the product of another path (Ru(tmm)(CO)₃ → RuC₇H₆O₃*, with new covalent bonds), which can fall back, is used up at once. On SiO₂ the precursor is taken up by reacting (O–H* + Ru(tmm)(CO)₃ → O–Ru(CO)₃(tmm·H)*), at about 10^-4 s⁻¹. Its calculated uptake is at least tenfold faster on TiN(100) by all 3 methods."}}, "run_times": {"about": "Measured hours of all the calculations that this pair draws on, most of which other records share. A card is a GPU.", "programs": ["dft", "dft", "PET-MAD-S 1.6.0", "dft-python", "simple-dftd3 1.7"], "r²SCAN+rVV10": {"core_hours": 1454.51}, "rev-vdW-DF2": {"core_hours": 130.86}, "optB88-vdW": {"core_hours": 138.01}, "HSE06-D3(BJ)": {"core_hours": 1.27, "card_hours": 0.06}, "ωB97M-V": {"core_hours": 4.69, "card_hours": 0.14}, "searches, and other runs": {"core_hours": 431.79, "card_hours": 0.18}}}